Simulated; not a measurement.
{"formula": "SrLa3Rh", "space_group": "P6_3/mmc", "property": "relaxed structure and formation energy", "method": {"name": "r²SCAN", "program": "dft", "known_error": "On alloys and other crystals with few anions or none in our tests, it missed measured formation enthalpies by 0.05 eV per atom and volumes by 1.5% on average. Its competing phases and elements may have used any of our builds. Put on one zero, their energies agreed within 0.13 meV per atom in nine of ten, but about one magnetic run in fifty ended in another state."}, "notes": ["A learned potential took the relaxation's first steps, and DFT finished it. No distortion of lower symmetry was looked for, except any that an order of spins or orbitals brings, so the crystal may be unstable against one.", "The hull is built from a list of measured and predicted phases of these elements, in the same method. Most of those were relaxed by a learned potential and then loosely by DFT, which in a few left the potential's cell as it was.", "In our tests the cohesive energies of 22 transition metals missed by 0.4 eV per atom on average, and a compound carries its elements' errors in proportion.", "The states at the Fermi level are averaged over about 0.1 eV.", "The formation energy is relative to fcc Sr (ferromagnetic in r²SCAN, unlike the real metal; the moments lower that metal by about 8 meV per Sr atom), double hcp La and fcc Rh.", "Our list of phases has no other structure of this formula, so none was compared."], "caution": "Some of these results are doubtful; see the notes after them.", "structure": {"cell": {"a": 8.172, "c": 6.597}, "sites": [["Sr", "2c", "1/3", "2/3", 0.25], ["La", "6h", 0.8335, 0.667, 0.25], ["Rh", "2a", 0, 0, 0]], "relaxed_in": "r²SCAN", "before_relaxation": {"source": "a calculated one from the Alexandria database", "space_group": "P6_3/mmc", "cell": {"a": 8.122, "c": 6.569}, "sites": [["Sr", "2c", "1/3", "2/3", 0.25], ["La", "6h", 0.8321, 0.6642, 0.25], ["Rh", "2a", 0, 0, 0]]}}, "values": {"formation_energy_eV_per_atom": -0.3, "energy_above_hull_meV_per_atom": 81, "cohesive_energy_eV_per_atom": 4.11, "band_gap_eV": 0.0, "states_at_fermi_level_per_eV_per_atom": 1.07, "unenhanced_sommerfeld_coefficient_mJ_per_K2_per_mol_of_atoms": 2.53, "density_g_per_cm3": 5.29, "volume_Å3_per_atom": 38.15, "magnetic_order": "ferromagnetic", "kind_of_order_is_decided_in_this_method": false, "net_moment_μB_per_formula_unit": 1.0, "dimensions_of_bonding": 3, "is_polar": false, "nearest_neighbours_Å": {"La–Rh": 2.88, "Sr–La": 4.06}, "neighbours": {"Sr": "12 La (6 at 4.06 and 6 at 4.09 Å) [anticuboctahedron]", "La": "2 Rh at 2.88 Å (70° apart), 8 La (4 at 4.05, 2 at 4.08 and 2 at 4.09 Å) and 4 Sr (2 at 4.06 and 2 at 4.09 Å)", "Rh": "6 La at 2.88 Å and 2 Rh at 3.30 Å"}, "lowest_mixture_of_other_formulas": [{"formula": "La7Rh3", "space_group": "P6_3mc", "share_of_atoms": 0.667, "formation_energy_eV_per_atom": -0.572, "structure_is_from": "the Materials Project"}, {"formula": "Sr", "share_of_atoms": 0.2}, {"formula": "La", "share_of_atoms": 0.133}], "energy_above_that_mixture_meV_per_atom": 81}, "notes_on_the_results": {"notes": ["The magnetic order is undecided, since a rougher run with opposed spins, which are slight within the atomic spheres, ended near or below parallel spins and wasn't followed up. DFT often gives a metal weak moments that the real one lacks, so this one's may not be real."]}, "run_times": {"relaxation_and_ground_state": ["The learned potential PET-MAD, first guess at the structure, which DFT may not use (10 atoms): 15 s on 4 vCPUs (AMD EPYC).", "r²SCAN single point, 6 runs (10 atoms): from 15 s (36 k-points, spin-polarised) to 53 s (150 k-points, spin-polarised, light settings) on 4 vCPUs, summing to 3.4 min.", "r²SCAN single point, 4 runs (spin-polarised, light settings): from 34 s (10 atoms, 150 k-points) to 2.0 min (20 atoms, 108 k-points) on 16 vCPUs, summing to 4.1 min.", "r²SCAN relaxation, 4 runs (10 atoms): from 13 s (150 k-points, 6 steps) to 39 s (288 k-points, spin-polarised, 4 steps) on 16 vCPUs, summing to 99 s.", "r²SCAN single point with band energies (10 atoms, 288 k-points, bands at 68 k-points, spin-polarised): 25 s on 16 vCPUs (AMD EPYC).", "Together these used 1.9 vCPU-hours."]}}